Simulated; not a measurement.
{"step": "cyclo[C(CC)CHCHC(CH2)CHCH]* + O* → cyclo[C(CC)CHCHC(CH)CHCH]* + OH*", "face": "Ru(0001)", "about": "Part of a network of reactions for the thermal atomic layer deposition of Ru on itself. The slab was cut from the crystal at rev-vdW-DF2's lattice (a = 2.711, c = 4.276 Å), and is 6.4 Å thick, with its lowest 50% of atoms held. In rev-vdW-DF2's tests of this slab with Cl, CO and an adatom, a finer k-mesh than the energies' moved an energy of adsorption by up to 0.01 eV (0.5%), a wider cell (where the site was the same) by 0.01 eV (0.6%), and more held layers by 0.07 eV (3.3%), where the percentages are of those energies' mean size.", "method": "Plane-wave PAW DFT in our DFT code. rev-vdW-DF2 made the structures and vibrations, from starts that learned potentials proposed, and r²SCAN+rVV10, optB88-vdW and RPBE are single points on those structures. optB88-vdW is close kin to rev-vdW-DF2, so their agreement shows little, and RPBE has no dispersion, so it binds large fragments too weakly. A star marks what is adsorbed. Each fragment is alone in its cell on a clean face, where a film that grows is crowded and rough. Energies are electronic, with no zero-point energy unless they say so. The slab is Ru100, with its lowest 50 atoms held, in a cell of 1.59 nm² by 22.5 Å, with a dipole correction. Its k-mesh is 2×2 shifted for structures and 3×3 shifted for energies, which are extrapolated from a Gaussian smearing of 0.2 eV. Each energy had a search for lower electronic states. rev-vdW-DF2's also tested for a magnet, and the other methods have spin only where it found one. Wavenumbers are with the slab held still, so by the reduced mass the stretch of a bond to one of its atoms is too low, by up to about half where that atom is much the lighter. Reactants and products are each at their lowest found, and apart, from runs that aren't among those timed here. Atoms count as bonded within 1.22 times the sum of their covalent radii plus 0.1 Å, and hollows of different stacking aren't told apart.", "search": "The learned potential PET-MAD began 18 scans and 40 guesses with the bonds half made, and refined the lowest, which it also tried at 24 other places. Another learned potential climbed from 32 copies of the lowest tops. DFT tried 3 of the lowest paths, and a lower one may exist. Moves between sites and conformers are taken to be faster than the step. One calculator jumped between all these structures, which is the likely cause of any warning on its trajectory's energy.", "known_errors": ["Against 15 barriers of small molecules on Ru, Rh, Ir and NiAl, derived from measurements (three are those of functionals that match molecular beams, one of them RPBE), the mean absolute error was 0.41 eV (46% of the mean size) in rev-vdW-DF2, 0.50 (55%) in r²SCAN+rVV10, 0.35 (39%) in optB88-vdW and 0.16 (18%) in RPBE. On average rev-vdW-DF2 put the 7 from the gas 0.56 eV (77%) too low, the 5 splittings on the surface 0.29 eV (31%) too low and the 3 recombinations 0.28 eV (22%) too high. In rev-vdW-DF2, 29 differences between them of over 0.2 eV (0.87 on average) were 58% off, and 86% had the right sign. So rev-vdW-DF2 missed our pass mark (0.2 eV and 25%, with differences under 50% off and 85% right in sign). RPBE met it. Trends between faces are barely tested. No measured case had a halogen, a precursor or a large ligand, or was on Mo or a silicide.", "A random 162 steps were searched again on PET-MAD alone, about three times as hard and from another seed. In rev-vdW-DF2 its top was over 0.1 eV lower (about 14% of a typical barrier) in 24, and that much higher in 11. Only 10 of the lower ones were converged saddles that lead to the products, and those were at most 0.5 eV lower.", "As a test of the program alone, VASP made r²SCAN+rVV10 single points on the same structures for 1099 steps of smaller fragments without spin. Its barriers differed from our DFT code's by a mean 0.004 eV (0.6% of their mean size), and by at most 0.03."], "outcome": "The top is a saddle that was converged on DFT's forces, with a negative curvature along its mode. DFT relaxations from its two sides gave the structures before and after it. Those could stop at 0.05 eV/Å, so either may be a shelf and no true minimum.", "top_above_the_reactants_eV": {"rev-vdW-DF2": 1.62, "r²SCAN+rVV10": 1.76, "optB88-vdW": 1.7, "RPBE": 1.64, "range": "0.14 eV, 8% of their mean size (0.14 eV without RPBE)"}, "reaction_energy_eV": {"rev-vdW-DF2": 0.73, "r²SCAN+rVV10": 0.76, "optB88-vdW": 0.79, "RPBE": 0.73, "range": "0.06 eV, 8% of their mean size (0.06 eV without RPBE)", "signs": "agree"}, "rates": {"about": "By transition-state theory, at kT/h over the highest in free energy of the top and the two sides, with no tunnelling, diffusion or count of equivalent paths. Where two fragments meet, a constant is per site, and is to be multiplied by both coverages. The adsorbate's atoms vibrate harmonically on a rigid slab, with imaginary modes and those under 50 cm⁻¹ raised to that, which understates the entropy of what is loosely bound.", "°C": [200, 300, 400], "forward": {"rev-vdW-DF2_zero_point_change_to_the_top_eV": -0.17, "rev-vdW-DF2_prefactor_over_the_top_at_300_°C_per_s": "4.8e+12", "log10_rate_constant_per_s": {"rev-vdW-DF2": [-2.9, -0.1, 1.9], "r²SCAN+rVV10": [-4.4, -1.4, 0.8], "optB88-vdW": [-3.8, -0.8, 1.2], "RPBE": [-3.0, -0.2, 1.7], "range": [1.5, 1.3, 1.1], "range_without_RPBE": [1.5, 1.3, 1.1]}}, "backward": {"rev-vdW-DF2_zero_point_change_to_the_top_eV": -0.12, "rev-vdW-DF2_prefactor_over_the_top_at_300_°C_per_s": "4.6e+12", "log10_rate_constant_per_s": {"rev-vdW-DF2": [4.5, 5.9, 6.9], "r²SCAN+rVV10": [3.2, 4.9, 6.0], "optB88-vdW": [4.3, 5.7, 6.8], "RPBE": [4.3, 5.8, 6.8], "range": [1.3, 1.0, 0.9], "range_without_RPBE": [1.3, 1.0, 0.9]}}}, "in_rev-vdW-DF2": {"apart": {"cyclo[C(CC)CHCHC(CH2)CHCH]*": "C to 3 Ru (×2); C to 1 Ru (×7)", "O*": "O to 3 Ru", "cyclo[C(CC)CHCHC(CH)CHCH]*": "C to 3 Ru (×3); C to 1 Ru (×6)", "OH*": "O to 3 Ru"}, "along_the_path": {"before": {"eV_against_the_top_on_the_structures_mesh": -1.16, "parting_C9–H10_Å": 1.1, "forming_H10–O16_Å": 2.37, "bonded": "C to 3 Ru; C to 2 Ru; C to 1 Ru (×7); O to 3 Ru"}, "top": {"eV_against_the_top_on_the_structures_mesh": 0.0, "parting_C9–H10_Å": 1.48, "forming_H10–O16_Å": 1.25, "bonded": "C to 3 Ru (×3); C to 1 Ru (×6); H to 1 Ru; O to 3 Ru"}, "after": {"eV_against_the_top_on_the_structures_mesh": -0.74, "parting_C9–H10_Å": 2.78, "forming_H10–O16_Å": 0.98, "bonded": "C to 3 Ru (×3); C to 1 Ru (×6); O to 2 Ru"}}, "at_the_top": {"bonds_to_the_slab_Å": {"C1–Ru(s)": [1.99, 2.1, 2.15], "C2–Ru(s)": [2.12, 2.33, 2.52], "C3–Ru(s)": [2.25], "C4–Ru(s)": [2.28], "C6–Ru(s)": [2.2], "C8–Ru(s)": [2.19], "C9–Ru(s)": [2.19, 2.29, 2.47], "H10–Ru(s)": [1.99], "C12–Ru(s)": [2.27], "C14–Ru(s)": [2.23], "O16–Ru(s)": [2.06, 2.16, 2.24]}, "own_bonds_Å": {"C1–C2": 1.37, "C2–C3": 1.45, "C3–C4": 1.48, "C4–C6": 1.42, "C6–C8": 1.46, "C8–C9": 1.46, "C8–C12": 1.44, "C3–C14": 1.44, "C12–C14": 1.46, "H10–O16": 1.25}, "bader_charge_e": -1.93, "bader_charges_e": {"C1": -0.44, "C2": -0.31, "C3": -0.03, "C4": -0.1, "C6": -0.1, "C8": -0.06, "C9": -0.46, "C12": -0.1, "C14": -0.1, "O16": -0.94}, "work_function_eV": {"clean": 5.29, "with_it": 4.73}, "d_band_centre_of_the_bonded_atoms_when_clean_eV": -1.46, "largest_move_of_a_slab_atom_Å": 0.16, "wavenumbers_cm-1": "1574i 144 157 195 253 293 307 324 332 355 366 403 440 449 469 488 490 527 546 585 612 634 695 744 764 793 814 837 942 977 1033 1063 1096 1132 1199 1219 1263 1319 1348 1355 1384 1426 1450 2805 3055 3061 3065 3072", "structure_Å": "C1 0.00 0.00 1.36; C2 -1.22 0.53 1.69; C3 -1.93 1.73 2.08; C4 -1.18 3.00 2.19; H5 -0.16 2.94 2.56; C6 -1.88 4.23 2.23; H7 -1.38 5.12 2.64; C8 -3.34 4.26 2.14; C9 -3.97 5.52 1.75; H10 -3.26 6.81 1.90; H11 -4.93 5.82 2.23; C12 -4.08 3.03 2.26; H13 -5.09 3.04 2.65; C14 -3.36 1.75 2.22; H15 -3.88 0.85 2.57; O16 -2.89 7.95 1.54; Ru(s) -1.54 -0.83 0.11; Ru(s) 1.31 -0.83 0.10; Ru(s) -0.05 1.58 -0.03; Ru(s) -2.86 1.52 0.05; Ru(s) -1.37 3.92 0.12; Ru(s) -4.19 3.89 0.16; Ru(s) -5.57 6.24 0.02; Ru(s) -2.84 6.29 0.03; Ru(s) -4.14 8.64 0.05; Ru(s) -1.47 8.58 0.04"}}, "notes": ["Whatever has over nine atoms other than H is in a wider cell than the rest. Each energy is taken against its own cell's clean slab."], "run_times": ["a search for a fragment's poses with the learned potential PET-MAD (115 atoms): 721 s on 16 vCPUs (AMD EPYC).", "a search for a step's saddles with the learned potential PET-MAD (116 atoms): 1,790 s on 16 vCPUs (AMD EPYC).", "rev-vdW-DF2 search for a saddle and its ends in our DFT code, with the learned potential PET-MAD choosing the steps (116 atoms): 2,093 s on 16 vCPUs (AMD EPYC).", "rev-vdW-DF2 relaxation of a slab in our DFT code (100 atoms): 82 s on 16 vCPUs (AMD EPYC).", "rev-vdW-DF2 single point on a slab in our DFT code, with a search for lower electronic states, 3 runs (100 to 116 atoms): 38 to 1,165 s each on 16 vCPUs (AMD EPYC).", "r²SCAN+rVV10 single point on a slab in our DFT code, with a search for lower electronic states, 2 runs (100 to 116 atoms): 295 to 397 s each on 16 vCPUs (AMD EPYC).", "optB88-vdW single point on a slab in our DFT code, with a search for lower electronic states, 2 runs (100 to 116 atoms): 97 to 120 s each on 16 vCPUs (AMD EPYC).", "RPBE single point on a slab in our DFT code, with a search for lower electronic states, 2 runs (100 to 116 atoms): 71 to 133 s each on 16 vCPUs (AMD EPYC).", "searches for saddles and their ends with a learned potential, and not DFT (116 atoms): 20 s on one shared H100.", "rev-vdW-DF2 force constants of an adsorbate by finite differences in our DFT code, 3 runs (116 atoms): 1,282 to 1,426 s each on 16 vCPUs (AMD EPYC)."]}